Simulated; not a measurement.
{"material": "amorphous Si₀.₇Al₀.₃O₁.₈₅ on monolayer MoS₂", "family": "amorphous insulators on monolayer channels", "design": {"channel": "MoS2", "host": "Si", "guest": "Al", "share": 0.3, "nitrogen": 0}, "what": "one periodic stack of amorphous Si₀.₇Al₀.₃O₁.₈₅ and monolayer MoS₂, with two interfaces", "formula": "Al14Mo12H8O89S24Si32", "method": "A stack is periodic, with one perfect trigonal prismatic sheet of 12 formula units between the two faces of a film of the insulator. The film was melted and quenched alone by the learned potential PET-MAD, with every mass set to 25 u, and four hydrogens on each face, which extra anions balance (two H₂O in an oxide). Restraints kept it within 21 Å, the anions apart, and each hydrogen on an anion near its face. That potential, with D3's dispersion, laid the sheet on the film and set the stack's height. Then r²SCAN+rVV10 relaxed its atoms for up to about eight steps at Γ, and r²SCAN at one other k-point lined up the sheet and the film's middle by the potentials at their atoms. The insulator's edges are medians over 6 cells of the glass alone, which PET-MAD quenched and r²SCAN relaxed. They are from PBE0 with 1/ε∞ of exact exchange, in one snapshot of PET-MAD's zero-point and 300 K vibrations. The sheet is cut from the 2H crystal, as r²SCAN+rVV10 relaxes that. Its edges are the free sheet's in HSE06, each moved as spin–orbit coupling moves r²SCAN's. The code is our DFT code, but for the crystal, the spin–orbit shifts and the glass's ε∞, which are VASP's.", "check_against_measurements": {"summary": "This method failed its check, against 20 barriers for holes by photoemission on MoS₂ and WS₂ of one or more layers. A change of insulator was 1.31 eV off (root mean square), where 0.5 was allowed and predicting no change gives 1.28. The values were 1.0 eV off, and the worst, one each of TiO₂ and ZnO, 2.5 eV. Three changes of channel on silica were 0.95 eV off, against 0.57. Six conduction edges by internal photoemission were from 0.4 eV too low to 1.4 eV too high. These figures are from before hydrogen was tethered to the anions in the melt. The channel's gap, which the barrier for electrons subtracts, is unchecked, as are the density, the permittivity and the bonds.", "properties": {}}, "caveats": ["The barriers rest on the dipoles of the film's faces, which the potential and the assumed amount of hydrogen set, and the standard errors leave that out. The potential feels no long-range field, and nothing keeps a film unpolarised. So a stack's barriers are for the film's middle, between faces whose own can differ by 2 eV. An insulator that is grown on a sheet may meet it quite differently, and its screening of the sheet's gap isn't included.", "A stack has a gap if r²SCAN gives it over 0.3 eV at its one k-point. The others are averaged in, and the mean is unsound if they are the majority.", "By our own rule, a cell is partly crystallised if its cations' strongest Bragg peak is over half a perfect crystal's. Glassy ones have 0.15 to 0.4 of it, and some lie between.", "The hybrid's gaps of these glasses can miss those of real films by about 2 eV either way. Silica's is 9.9 eV against a measured 8.9 (Afanas'ev and Stesmans, 2000).", "The quick quench leaves defects in some films, such as molecules of water, or silicon with under four anions."], "against_photoemission": "This very pair wasn't compared. In the check's SiO₂ on monolayer MoS₂, the insulator's conduction edge over the channel's valence edge is 1.41 eV above one group's measured value. In the check's SiO₂ on multilayer MoS₂, the insulator's conduction edge over the channel's valence edge is 0.97 eV above one group's measured value. This design may miss by another amount.", "this_stack": {"electron_barrier_ev": 2.53, "hole_barrier_ev": 4.316, "r2scan_gap_at_one_k_point_ev": 2.114}, "mean_of_all_stacks": {"electron_barrier_ev": 3.076, "hole_barrier_ev": 3.774, "percent_with_a_gap": 93.75}, "partly_crystallised": false, "strongest_bragg_peak_of_the_cations": 0.313, "closest_pair_across_without_hydrogen": {"atoms": "S–O", "angstrom": 2.88}, "hydrogens_on_no_anion": 0, "oxygens_with_two_or_more_hydrogens": 1, "silicons_with_under_four_anions": 1, "quench_ps": 13.8, "structure_from_learned_potential": {"lattice_angstrom": [[11.0, 0.0, 0.0], [-5.5, 9.526, 0.0], [0.0, 0.0, 27.466]], "sites_fractional": [["Mo", 0.187, 0.6685, 0.0668], ["S", 0.8552, 0.336, 0.01], ["S", 0.8521, 0.3351, 0.1229], ["Mo", 0.3532, 0.002, 0.0657], ["S", 0.0215, 0.6691, 0.0098], ["S", 0.02, 0.6694, 0.1231], ["Mo", 0.1874, 0.1682, 0.0666], ["S", 0.8563, 0.8372, 0.0097], ["S", 0.8539, 0.8355, 0.1224], ["Mo", 0.3541, 0.5015, 0.0671], ["S", 0.0216, 0.1699, 0.0101], ["S", 0.0207, 0.1682, 0.1233], ["Mo", 0.5209, 0.835, 0.0659], ["S", 0.1873, 0.5012, 0.0112], ["S", 0.1874, 0.5023, 0.1238], ["Mo", 0.5204, 0.3354, 0.0661], ["S", 0.1871, 0.0027, 0.0096], ["S", 0.1879, 0.0023, 0.1228], ["Mo", 0.6877, 0.6692, 0.0653], ["S", 0.353, 0.3353, 0.0099], ["S", 0.3546, 0.3349, 0.1233], ["Mo", 0.8545, 0.0028, 0.0663], ["S", 0.5188, 0.6674, 0.0095], ["S", 0.5232, 0.6698, 0.1223], ["Mo", 0.6866, 0.1685, 0.066], ["S", 0.353, 0.8341, 0.0095], ["S", 0.3554, 0.837, 0.1222], ["Mo", 0.854, 0.5027, 0.0662], ["S", 0.5206, 0.1687, 0.0093], ["S", 0.5194, 0.1681, 0.1224], ["Mo", 0.0221, 0.8361, 0.0663], ["S", 0.6876, 0.5018, 0.009], ["S", 0.6873, 0.5045, 0.1219], ["Mo", 0.0205, 0.335, 0.0672], ["S", 0.6875, 0.0022, 0.0094], ["S", 0.687, 0.0022, 0.1227], ["O", 0.9865, 0.329, 0.4283], ["O", 0.4044, 0.5175, 0.5474], ["O", 0.3536, 0.7586, 0.6415], ["Si", 0.1083, 0.0158, 0.7594], ["O", 0.6111, 0.7677, 0.6165], ["O", 0.2441, 0.5554, 0.5927], ["O", 0.6016, 0.7875, 0.8186], ["Al", 0.157, 0.7641, 0.4721], ["Si", 0.7291, 0.3344, 0.2452], ["Si", 0.8182, 0.1934, 0.8403], ["O", 0.0284, 0.8553, 0.773], ["Si", 0.1342, 0.9591, 0.4113], ["O", 0.1658, 0.5249, 0.2573], ["O", 0.2586, 0.795, 0.2348], ["O", 0.8702, 0.5304, 0.5343], ["O", 0.6127, 0.5186, 0.6466], ["O", 0.6029, 0.5657, 0.8524], ["O", 0.7258, 0.0776, 0.4611], ["O", 0.8694, 0.1804, 0.8942], ["O", 0.8885, 0.9441, 0.2933], ["Al", 0.7532, 0.9607, 0.4972], ["Si", 0.1123, 0.4582, 0.4555], ["Si", 0.3596, 0.4558, 0.4082], ["O", 0.1675, 0.0383, 0.4648], ["O", 0.5693, 0.2676, 0.6098], ["O", 0.1841, 0.2921, 0.5868], ["Al", 0.5339, 0.2384, 0.5502], ["Si", 0.2809, 0.5825, 0.8672], ["O", 0.512, 0.119, 0.4309], ["O", 0.9087, 0.1183, 0.3508], ["Si", 0.015, 0.3922, 0.2714], ["Si", 0.3193, 0.7395, 0.7765], ["O", 0.8465, 0.739, 0.5914], ["Si", 0.6181, 0.9214, 0.7889], ["O", 0.4955, 0.2772, 0.6956], ["O", 0.6032, 0.4046, 0.5183], ["Al", 0.4356, 0.6884, 0.5887], ["Al", 0.4463, 0.4069, 0.5119], ["O", 0.2573, 0.5153, 0.4253], ["O", 0.4453, 0.4526, 0.7734], ["O", 0.6691, 0.2275, 0.2887], ["O", 0.1375, 0.4036, 0.5091], ["O", 0.9897, 0.057, 0.7297], ["O", 0.7484, 0.3438, 0.4647], ["Si", 0.2972, 0.2148, 0.3388], ["Al", 0.574, 0.7564, 0.4121], ["O", 0.9473, 0.6398, 0.7132], ["O", 0.9557, 0.604, 0.8075], ["Al", 0.7287, 0.6965, 0.6373], ["O", 0.5846, 0.994, 0.628], ["O", 0.2536, 0.454, 0.8307], ["O", 0.1179, 0.1183, 0.8037], ["O", 0.471, 0.8337, 0.3968], ["O", 0.1528, 0.53, 0.9049], ["O", 0.9033, 0.9303, 0.489], ["O", 0.3293, 0.6102, 0.7514], ["Si", 0.0555, 0.9584, 0.5081], ["O", 0.7971, 0.7929, 0.6931], ["O", 0.2877, 0.342, 0.3654], ["Al", 0.8167, 0.7834, 0.4408], ["O", 0.4342, 0.6427, 0.8924], ["O", 0.4484, 0.9977, 0.3458], ["O", 0.7616, 0.9966, 0.5586], ["O", 0.2679, 0.1439, 0.637], ["O", 0.746, 0.8428, 0.3839], ["O", 0.3414, 0.8776, 0.4842], ["O", 0.2889, 0.7088, 0.8342], ["O", 0.6573, 0.791, 0.4683], ["O", 0.4174, 0.6788, 0.2189], ["Si", 0.4827, 0.8723, 0.3362], ["O", 0.3521, 0.9483, 0.5821], ["O", 0.055, 0.4977, 0.6731], ["Si", 0.4168, 0.9272, 0.6332], ["O", 0.6418, 0.9273, 0.3192], ["O", 0.7264, 0.9582, 0.7446], ["O", 0.1722, 0.3347, 0.7463], ["O", 0.875, 0.3931, 0.748], ["O", 0.1025, 0.0372, 0.5594], ["O", 0.896, 0.4107, 0.2396], ["O", 0.0929, 0.591, 0.4658], ["Al", 0.569, 0.1839, 0.3423], ["O", 0.819, 0.0155, 0.6528], ["Si", 0.2295, 0.4332, 0.5565], ["Si", 0.2303, 0.1741, 0.5837], ["O", 0.1952, 0.1749, 0.2926], ["O", 0.6728, 0.056, 0.8247], ["Si", 0.5469, 0.4374, 0.8133], ["O", 0.2177, 0.0736, 0.372], ["Si", 0.6799, 0.1879, 0.4415], ["Al", 0.3988, 0.9443, 0.4178], ["Si", 0.0315, 0.7119, 0.7623], ["Si", 0.4353, 0.9387, 0.5339], ["O", 0.194, 0.7562, 0.754], ["Si", 0.3549, 0.1321, 0.6828], ["Si", 0.8284, 0.4441, 0.7963], ["O", 0.9996, 0.2444, 0.2559], ["O", 0.7135, 0.809, 0.9027], ["O", 0.3656, 0.2385, 0.546], ["Si", 0.9154, 0.4823, 0.6967], ["Si", 0.3052, 0.4644, 0.7744], ["O", 0.4763, 0.82, 0.5457], ["Al", 0.1659, 0.6265, 0.6324], ["O", 0.4659, 0.8831, 0.7678], ["Si", 0.6156, 0.3757, 0.6541], ["O", 0.501, 0.5907, 0.39], ["Si", 0.5883, 0.6996, 0.8676], ["O", 0.5492, 0.1022, 0.5253], ["O", 0.6842, 0.4464, 0.7881], ["O", 0.9737, 0.8465, 0.4078], ["O", 0.9322, 0.21, 0.7991], ["O", 0.7736, 0.6107, 0.4579], ["O", 0.3801, 0.0008, 0.6762], ["Si", 0.7954, 0.9508, 0.3369], ["Al", 0.9552, 0.6856, 0.5672], ["O", 0.3878, 0.3842, 0.4546], ["Si", 0.8242, 0.9453, 0.7035], ["Al", 0.0195, 0.1248, 0.2907], ["Si", 0.6969, 0.9476, 0.6109], ["Si", 0.0512, 0.1975, 0.7725], ["O", 0.4963, 0.4903, 0.2414], ["Si", 0.7622, 0.4842, 0.4905], ["O", 0.0542, 0.8069, 0.5129], ["Si", 0.3, 0.6801, 0.2536], ["O", 0.3664, 0.7388, 0.3079], ["O", 0.0875, 0.7014, 0.6032], ["O", 0.4525, 0.2868, 0.8395], ["O", 0.2484, 0.0812, 0.7293], ["O", 0.2099, 0.8601, 0.4138], ["Al", 0.9089, 0.2725, 0.372], ["O", 0.7746, 0.4105, 0.6655], ["O", 0.4594, 0.2548, 0.3347], ["O", 0.7251, 0.2199, 0.3818], ["O", 0.6409, 0.3664, 0.2098], ["O", 0.8077, 0.3348, 0.8397], ["O", 0.9847, 0.3983, 0.328], ["H", 0.2403, 0.7954, 0.2007], ["H", 0.4883, 0.4699, 0.2757], ["H", 0.448, 0.6099, 0.2254], ["H", 0.5444, 0.4426, 0.2279], ["H", 0.498, 0.2572, 0.8626], ["H", 0.7341, 0.7775, 0.9327], ["H", 0.0935, 0.4308, 0.9106], ["H", 0.8445, 0.0878, 0.9057]]}, "structure_after_r2scan": {"lattice_angstrom": [[11.0, 0.0, 0.0], [-5.5, 9.526, 0.0], [0.0, 0.0, 27.466]], "sites_fractional": [["Mo", 0.2243, 0.6754, 0.0656], ["S", 0.8913, 0.3426, 0.0084], ["S", 0.8893, 0.3415, 0.122], ["Mo", 0.3907, 0.0086, 0.0649], ["S", 0.058, 0.6755, 0.0086], ["S", 0.0572, 0.6758, 0.1223], ["Mo", 0.224, 0.1755, 0.0657], ["S", 0.8909, 0.8427, 0.0083], ["S", 0.8906, 0.8421, 0.122], ["Mo", 0.391, 0.5081, 0.0662], ["S", 0.0577, 0.1759, 0.0087], ["S", 0.0568, 0.1749, 0.1226], ["Mo", 0.5571, 0.8417, 0.0653], ["S", 0.225, 0.5079, 0.0097], ["S", 0.2233, 0.5082, 0.1228], ["Mo", 0.5577, 0.3424, 0.0654], ["S", 0.224, 0.0094, 0.0084], ["S", 0.2242, 0.0083, 0.1222], ["Mo", 0.7243, 0.6755, 0.0649], ["S", 0.3905, 0.3423, 0.0089], ["S", 0.3914, 0.3415, 0.1229], ["Mo", 0.8906, 0.0091, 0.0653], ["S", 0.556, 0.674, 0.0089], ["S", 0.5591, 0.6759, 0.1223], ["Mo", 0.7236, 0.1753, 0.0649], ["S", 0.3902, 0.8412, 0.0083], ["S", 0.3915, 0.843, 0.122], ["Mo", 0.8906, 0.509, 0.0652], ["S", 0.5572, 0.1759, 0.0082], ["S", 0.557, 0.1751, 0.122], ["Mo", 0.0576, 0.8423, 0.0651], ["S", 0.724, 0.5085, 0.0081], ["S", 0.7246, 0.5102, 0.1217], ["Mo", 0.0569, 0.3416, 0.0658], ["S", 0.7235, 0.0083, 0.0085], ["S", 0.7237, 0.009, 0.1221], ["O", 0.977, 0.3265, 0.4272], ["O", 0.3947, 0.5124, 0.5463], ["O", 0.3434, 0.754, 0.6418], ["Si", 0.0984, 0.0117, 0.7594], ["O", 0.6027, 0.7649, 0.6166], ["O", 0.2362, 0.5501, 0.5933], ["O", 0.5936, 0.7901, 0.8181], ["Al", 0.1481, 0.7614, 0.4717], ["Si", 0.7186, 0.3346, 0.2456], ["Si", 0.805, 0.1884, 0.8417], ["O", 0.0193, 0.851, 0.7724], ["Si", 0.126, 0.9591, 0.4114], ["O", 0.1546, 0.5261, 0.2561], ["O", 0.2533, 0.7973, 0.2335], ["O", 0.8584, 0.5262, 0.5339], ["O", 0.6041, 0.5159, 0.6474], ["O", 0.5973, 0.571, 0.8526], ["O", 0.7182, 0.076, 0.4608], ["O", 0.8449, 0.1656, 0.8959], ["O", 0.8783, 0.9423, 0.2923], ["Al", 0.7439, 0.9582, 0.4969], ["Si", 0.1026, 0.4555, 0.4546], ["Si", 0.3499, 0.4521, 0.4075], ["O", 0.1583, 0.0359, 0.4655], ["O", 0.5598, 0.2665, 0.6091], ["O", 0.1733, 0.2873, 0.5854], ["Al", 0.5245, 0.2349, 0.5496], ["Si", 0.2763, 0.5876, 0.8683], ["O", 0.5026, 0.1152, 0.4322], ["O", 0.899, 0.116, 0.3504], ["Si", 0.0052, 0.3917, 0.2703], ["Si", 0.3098, 0.7362, 0.7756], ["O", 0.8383, 0.7349, 0.5922], ["Si", 0.6075, 0.9217, 0.7876], ["O", 0.4859, 0.2731, 0.6954], ["O", 0.5925, 0.3997, 0.5169], ["Al", 0.4264, 0.6849, 0.5893], ["Al", 0.4356, 0.4014, 0.5106], ["O", 0.2481, 0.5121, 0.4248], ["O", 0.4385, 0.4511, 0.774], ["O", 0.6613, 0.2218, 0.2877], ["O", 0.1268, 0.4024, 0.5088], ["O", 0.9798, 0.0545, 0.7307], ["O", 0.7398, 0.3417, 0.4636], ["Si", 0.2888, 0.2129, 0.3379], ["Al", 0.5645, 0.7538, 0.4115], ["O", 0.9351, 0.6341, 0.7132], ["O", 0.9479, 0.6005, 0.8074], ["Al", 0.72, 0.6937, 0.638], ["O", 0.5748, 0.9894, 0.6284], ["O", 0.252, 0.4574, 0.8328], ["O", 0.1095, 0.1121, 0.8045], ["O", 0.4604, 0.8298, 0.3962], ["O", 0.1451, 0.5394, 0.9041], ["O", 0.8934, 0.9266, 0.4895], ["O", 0.3194, 0.6054, 0.7516], ["Si", 0.0454, 0.9538, 0.5082], ["O", 0.7888, 0.7915, 0.6932], ["O", 0.2797, 0.3419, 0.3635], ["Al", 0.8072, 0.7814, 0.4401], ["O", 0.4304, 0.6507, 0.8931], ["O", 0.439, 0.996, 0.3463], ["O", 0.7516, 0.9938, 0.5583], ["O", 0.2587, 0.1423, 0.6369], ["O", 0.7365, 0.8407, 0.3832], ["O", 0.3321, 0.873, 0.4842], ["O", 0.2815, 0.7094, 0.8334], ["O", 0.648, 0.7893, 0.4678], ["O", 0.4095, 0.6785, 0.2181], ["Si", 0.4726, 0.8703, 0.3356], ["O", 0.3412, 0.9427, 0.5822], ["O", 0.0441, 0.4923, 0.6734], ["Si", 0.4067, 0.9226, 0.6333], ["O", 0.6324, 0.9271, 0.3192], ["O", 0.7171, 0.9584, 0.7435], ["O", 0.1634, 0.3309, 0.7493], ["O", 0.8631, 0.388, 0.7485], ["O", 0.093, 0.0309, 0.5599], ["O", 0.8845, 0.4068, 0.2386], ["O", 0.0827, 0.5882, 0.4648], ["Al", 0.5607, 0.1818, 0.3403], ["O", 0.8116, 0.0135, 0.6523], ["Si", 0.2203, 0.4299, 0.5557], ["Si", 0.2207, 0.17, 0.5833], ["O", 0.185, 0.1681, 0.2921], ["O", 0.6598, 0.0576, 0.8222], ["Si", 0.5398, 0.4393, 0.8151], ["O", 0.2112, 0.0756, 0.3731], ["Si", 0.6709, 0.1851, 0.4407], ["Al", 0.3898, 0.9424, 0.4171], ["Si", 0.0216, 0.707, 0.762], ["Si", 0.425, 0.934, 0.534], ["O", 0.1834, 0.7506, 0.7526], ["Si", 0.3446, 0.1286, 0.6826], ["Si", 0.819, 0.4404, 0.7973], ["O", 0.9931, 0.2444, 0.2559], ["O", 0.712, 0.8178, 0.9011], ["O", 0.3558, 0.2341, 0.5456], ["Si", 0.9043, 0.4766, 0.6972], ["Si", 0.298, 0.4623, 0.7763], ["O", 0.4655, 0.8149, 0.5461], ["Al", 0.1558, 0.6202, 0.6326], ["O", 0.4553, 0.8796, 0.7655], ["Si", 0.6059, 0.3721, 0.6542], ["O", 0.4932, 0.5872, 0.3905], ["Si", 0.5833, 0.7055, 0.8678], ["O", 0.5397, 0.0974, 0.5263], ["O", 0.6753, 0.4443, 0.7897], ["O", 0.965, 0.8478, 0.4077], ["O", 0.9248, 0.2053, 0.8025], ["O", 0.7638, 0.6083, 0.4572], ["O", 0.3695, 0.9971, 0.6758], ["Si", 0.7859, 0.9488, 0.3362], ["Al", 0.9451, 0.6806, 0.5669], ["O", 0.374, 0.3765, 0.4537], ["Si", 0.8156, 0.9439, 0.7035], ["Al", 0.0104, 0.1222, 0.2896], ["Si", 0.688, 0.9446, 0.6108], ["Si", 0.0422, 0.1933, 0.7751], ["O", 0.5081, 0.5173, 0.249], ["Si", 0.752, 0.4809, 0.4896], ["O", 0.0442, 0.8025, 0.5127], ["Si", 0.2911, 0.6799, 0.2519], ["O", 0.3574, 0.7386, 0.3067], ["O", 0.0777, 0.6928, 0.6018], ["O", 0.4433, 0.2914, 0.8425], ["O", 0.2377, 0.0785, 0.7288], ["O", 0.2008, 0.8593, 0.414], ["Al", 0.8986, 0.2706, 0.3708], ["O", 0.7642, 0.4051, 0.6655], ["O", 0.4509, 0.2524, 0.3343], ["O", 0.7145, 0.2166, 0.3811], ["O", 0.6287, 0.3745, 0.2145], ["O", 0.8013, 0.3333, 0.8408], ["O", 0.9741, 0.3967, 0.3271], ["H", 0.2008, 0.7813, 0.204], ["H", 0.4882, 0.485, 0.2822], ["H", 0.4462, 0.6156, 0.2273], ["H", 0.5478, 0.4634, 0.234], ["H", 0.4772, 0.27, 0.8716], ["H", 0.7314, 0.7902, 0.9322], ["H", 0.1054, 0.4521, 0.9215], ["H", 0.8128, 0.0714, 0.9074]]}, "definitions": "The barrier for holes is the channel's valence edge less the insulator's, and that for electrons is the insulator's conduction edge less the channel's. By our own rule, the glass's valence edge passes over one filled level for every 20 anions, which in oxides usually puts it 0.2 to 0.7 eV under the highest, and with nitrogen can put it further. Its conduction edge passes over up to as many empty levels that are spread over fewer than ten atoms.", "run_times": ["r²SCAN and HSE06 on the channel in our DFT code, 2 runs (3 to 12 atoms): 8 to 30 s each on 16 vCPUs (AMD EPYC, Intel Xeon).", "melt, quench and vibrations of the glass with PET-MAD, 6 runs (114 atoms): 998 to 3,211 s each on 4 vCPUs (AMD EPYC, Intel Xeon).", "r²SCAN relaxation of the glass in our DFT code, 6 runs (114 atoms): 89 to 119 s each on 16 vCPUs (AMD EPYC).", "levels of the glass in our DFT code, once with HSE06 and twice with dielectric-dependent PBE0, 6 runs (114 atoms): 182 to 553 s each on 16 vCPUs (AMD EPYC).", "melt and quench of the film with PET-MAD, 16 runs (143 atoms): 2,276 to 3,042 s each on 4 vCPUs (AMD EPYC).", "relaxation of the sheet on the film with PET-MAD and D3, 16 runs (179 atoms): 385 to 2,686 s each on 4 vCPUs (AMD EPYC).", "r²SCAN+rVV10 relaxation of the stack in our DFT code, 16 runs (179 atoms): 62 to 176 s each on 16 vCPUs (AMD EPYC, Intel Xeon)."]}